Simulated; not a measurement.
{"compound": "Fe(C17H29)(C17H23)", "formula": "C34H52Fe", "g_per_mol": 516.6, "ligands_with_charges_guessed_from_their_bond_lengths": {"C17H29": "CC(C)(C)c1cc(C(C)(C)C)[c-](C(C)(C)C)c1, bound by 5 C", "C17H23": "CC(C)(C)c1c[c-](C(C)(C)C)c2ccccc12, bound by 5 C"}, "crystal": "The start is a measured structure (at 100 K, Maekawa et al., 2012, doi:10.1039/c2dt31136d; COD 7030244). As it's used here, it's in P2_1/c and is made of molecules, with 4 C34H52Fe in a primitive cell.", "method": "Plane-wave PAW DFT in VASP 6.6.1, at 520 eV, without spin–orbit coupling. rev-vdW-DF2 relaxed the crystal, with its cell and in its starting symmetry unless a mode at Γ proved clearly unstable, and the free molecule. r²SCAN-D4, r²SCAN+rVV10 and, in all but the dearest crystals, PBE0-D4 are single points on those structures. The compound is taken to stay this crystal and to evaporate whole: melting, other crystal forms, the loss of a ligand and decomposition weren't calculated, so a value doesn't show that it can be sublimed. Each molecule is in a cube that keeps it over 9 Å from its images, with a dipole correction. The crystal's k-mesh is 2×1×1 for its energies, in a primitive cell of 12.5×15.1×15.4 Å, and repeats over at least 10.5 Å for its relaxation. PBE0's exact exchange is cut off at 7 Å in both phases. No larger or smaller molecule was tried in the vapour. Its vibrations weren't calculated, so it has no vapour pressure, and the crystal's stability is untested.", "known_errors": ["In a check against measurements, rev-vdW-DF2 met our marks for enthalpies and temperatures, but missed our mark for changes between like compounds. They're mostly halides, carbonyls, cyclopentadienyls and β-diketonates, with no amide or alkoxide. Some vibrations, single points and gases' shapes were redone after its first scores.", "On 69 measured crystals the enthalpy's mean error was 13% in rev-vdW-DF2, 13% in r²SCAN-D4, 19% in r²SCAN+rVV10 and 11% in PBE0-D4, with biases of +8%, +3%, +17% and +3%. Part of that is the measurements', as two of one compound differ by 13% on average, in the 39 that have several. In rev-vdW-DF2 the change between 92 like pairs was off by 14 kJ/mol (81% of its mean size), with the right sign in 40 of the 53 changes of 10 kJ/mol or more.", "On 29, the kelvins at which a measured pressure is reached were off by 8%, 12%, 8% and 12%, in that order of methods, and the pressures by a mean 1.0, 1.6, 1.0 and 1.7 powers of ten. For the 16 metal-organics, hypothetical packings included, log10 of the calculated pressure over the measured one averaged +1.2, +1.9, +0.1 and +2.4, and 9 M(acac)3's entropies of sublimation were 12 to 20% too high, which r²SCAN+rVV10's high enthalpies offset.", "Hypothetical packings were off by 24% in 25 enthalpies and 15% in 6 temperatures, in rev-vdW-DF2. The worst temperature, ZrBr4's, was off by -44%.", "A second DFT program, our DFT code, repeated 44 early crystals' static energies on the same structures. It differed by a mean 1.5% in r²SCAN+rVV10, but was always lower in rev-vdW-DF2: by 4 to 7% for compounds with carbon, and by up to 18% for halides.", "In small crystals, 680 eV (six tested) or finer grids (five) moved the static energies by 0.6% at most. Another 3 Å on the least vacuum and the mesh's least repeat (eleven) moved them by up to 0.3%, or 2% in SbI3. A larger cell for the vibrations moved six crystals' entropies by up to 1.6%, and their lowest optical modes by up to 7%, but in 39 whose first cell had forces of over 0.04 eV/Å it moved the entropy by up to 6%, and in 17 of those a low mode by 10 to 58%. ", "For a random 30 early molecules of over 35 atoms, a longer search of the gas's shapes, from another seed, gained at most 0.6 kJ/mol (0.3% of the static energy). "], "spin": {"net_unpaired_electrons": "0", "about": "The lowest that was found in r²SCAN, for the molecule in its starting shape. It's held in both phases, with the crystal's molecules parallel.", "others_in_kJ_per_mol_above_it": {"2": 93, "4": 188}}, "sublimation": [{"change": "Fe(C17H29)(C17H23), crystal → Fe(C17H29)(C17H23), gas", "static_energy_kJ_per_mol": {"rev-vdW-DF2": 148.3, "r²SCAN-D4": 126.2, "r²SCAN+rVV10": 153.0, "PBE0-D4": 119.0, "range": "34.0 kJ/mol, 25% of their mean size"}, "enthalpy_at_298_K_kJ_per_mol_guessed_as_2RT_less": {"rev-vdW-DF2": 143.3, "r²SCAN-D4": 121.2, "r²SCAN+rVV10": 148.1, "PBE0-D4": 114.1, "range": "34.0 kJ/mol, 26% of their mean size"}}], "parts_of_the_first_static_energy_kJ_per_mol": {"parting_the_rigid_molecules_in_rev-vdW-DF2": 151.2, "their_relaxing_in_the_gas_in_rev-vdW-DF2": -3.0, "the_D4_term_of_r²SCAN-D4": 97.0, "the_D4_term_of_PBE0-D4": 146.9}, "in_rev-vdW-DF2": {"mean_bonds_Å": {"measured": {"Fe–C": 2.104}, "relaxed_crystal": {"Fe–C": 2.088}, "gas": {"Fe–C": 2.087}}, "crystal": {"density_g_per_cm3": 1.19, "short_contacts_between_molecules_Å": {"H···H": 2.04, "C···H": 2.76, "C···C": 3.54}, "space_group": "P2_1/c", "hall_symbol": "-P 2ybc", "cell_Å_and_degrees": [12.507, 15.102, 18.679, 90.0, 125.178, 90.0], "fractional_sites": "Fe 0.7014 0.1998 0.7434; C 0.8554 0.0579 0.9681; C 0.7341 0.0129 0.9123; C 0.8729 0.1431 0.9509; C 0.6302 0.0535 0.8392; C 0.5669 0.4006 0.5935; C 0.6302 0.3279 0.5031; C 0.4286 0.2791 0.4882; C 0.9818 0.3430 0.9566; C 0.7920 0.3944 0.9560; C 0.8115 0.4352 0.8334; C 0.3539 0.1749 0.7593; C 0.3504 0.1209 0.6310; C 0.3316 0.2822 0.6517; C 0.8380 0.9553 0.7695; C 0.6020 0.9667 0.6535; C 0.7548 0.9674 0.6099; C 0.0639 0.2454 0.7895; C 0.0576 0.1248 0.8771; C 0.0406 0.0920 0.7390; C 0.5690 0.3120 0.5540; C 0.8341 0.3612 0.8973; C 0.3985 0.1951 0.6991; C 0.7375 0.0000 0.6813; C 0.9989 0.1562 0.7831; C 0.6139 0.2888 0.7773; C 0.6252 0.1505 0.6200; C 0.7903 0.2514 0.6892; C 0.7669 0.1892 0.8771; C 0.6423 0.1430 0.8200; C 0.6536 0.2424 0.6225; C 0.7493 0.2805 0.8484; C 0.5469 0.2058 0.7569; C 0.7418 0.1018 0.6826; C 0.8489 0.1665 0.7257; H 0.9358 0.0242 0.0261; H 0.7241 0.9455 0.9291; H 0.9666 0.1757 0.9961; H 0.5365 0.0190 0.7987; H 0.5198 0.3942 0.6280; H 0.5110 0.4499 0.5410; H 0.6664 0.4268 0.6400; H 0.7307 0.3538 0.5463; H 0.5720 0.3764 0.4503; H 0.6340 0.2659 0.4734; H 0.4274 0.2202 0.4528; H 0.3707 0.3313 0.4393; H 0.3792 0.2618 0.5194; H 0.0100 0.3029 0.0141; H 0.0343 0.4066 0.9813; H 0.0164 0.3099 0.9210; H 0.6875 0.4125 0.9165; H 0.8492 0.4533 0.9936; H 0.8077 0.3427 0.0030; H 0.8446 0.4143 0.7927; H 0.8675 0.4947 0.8703; H 0.7080 0.4545 0.7895; H 0.3894 0.1102 0.7921; H 0.2461 0.1744 0.7202; H 0.3901 0.2260 0.8104; H 0.3672 0.1376 0.5809; H 0.2447 0.1107 0.5977; H 0.3997 0.0576 0.6608; H 0.3513 0.3352 0.6983; H 0.2247 0.2727 0.6080; H 0.3644 0.3049 0.6113; H 0.9394 0.9637 0.7905; H 0.8187 0.8835 0.7638; H 0.8296 0.9812 0.8212; H 0.6021 0.8937 0.6545; H 0.5229 0.9874 0.5867; H 0.5794 0.9905 0.6990; H 0.8505 0.9848 0.6241; H 0.6792 0.9969 0.5460; H 0.7445 0.8947 0.6037; H 0.0408 0.2976 0.8197; H 0.0340 0.2688 0.7245; H 0.1710 0.2370 0.8305; H 0.1607 0.1049 0.9091; H 0.0038 0.0686 0.8787; H 0.0552 0.1781 0.9161; H 0.9976 0.1117 0.6706; H 0.0123 0.0233 0.7389; H 0.1480 0.0932 0.7750; H 0.5675 0.3507 0.7442; H 0.5289 0.1212 0.5761; H 0.8432 0.3138 0.7068"}, "gas": {"Fe(C17H29)(C17H23)": {"search": "The learned potential OrbMol-v2 relaxed 40 shaken starts, with any groups turned, and no other isomer tried. DFT relaxed the shape that it has in the crystal's start, and the potential's lowest. They ended within 0.3 kJ/mol.", "ligand_atoms_at_bonding_distance": "Fe has 10 C", "dipole_D": 0.71, "structure_Å": "Fe 0.157 0.058 -0.037; C -1.597 -2.152 2.881; C -1.660 -0.862 3.481; C -0.677 -2.441 1.903; C -0.802 0.137 3.092; C 2.839 1.344 -2.455; C 0.989 2.149 -3.930; C 1.593 3.456 -1.897; C 1.279 -3.893 -0.271; C 3.212 -3.075 1.074; C 2.892 -2.294 -1.284; C 2.155 1.651 3.714; C 0.838 3.129 2.164; C 3.145 2.380 1.560; C -3.809 0.109 0.598; C -2.707 2.266 1.061; C -3.845 1.959 -1.119; C -1.248 -2.415 -3.022; C -2.468 -2.638 -0.886; C -3.343 -1.163 -2.735; C 1.468 2.035 -2.463; C 2.159 -2.668 0.015; C 1.829 1.955 2.232; C -2.990 1.234 -0.050; C -2.078 -1.633 -1.982; C 2.034 -0.186 0.731; C -0.632 1.753 -0.893; C -0.006 -0.093 -2.064; C 0.258 -1.446 1.480; C 0.184 -0.122 2.092; C 0.396 1.237 -1.736; C 1.410 -1.472 0.598; C 1.294 0.668 1.611; C -1.683 0.787 -0.721; C -1.292 -0.398 -1.495; H -2.289 -2.929 3.215; H -2.396 -0.672 4.266; H -0.640 -3.446 1.488; H -0.841 1.108 3.589; H 3.273 1.325 -1.445; H 3.537 1.886 -3.114; H 2.768 0.307 -2.816; H 0.944 1.159 -4.410; H 1.682 2.783 -4.509; H -0.016 2.597 -3.979; H 0.653 4.017 -2.023; H 2.386 4.005 -2.430; H 1.846 3.452 -0.828; H 0.410 -3.635 -0.891; H 0.923 -4.368 0.654; H 1.869 -4.648 -0.816; H 3.929 -2.258 1.250; H 3.773 -3.963 0.738; H 2.726 -3.315 2.033; H 2.177 -2.052 -2.084; H 3.508 -3.144 -1.621; H 3.560 -1.431 -1.150; H 2.846 0.796 3.788; H 1.254 1.406 4.293; H 2.636 2.526 4.181; H -0.136 2.877 2.606; H 0.662 3.435 1.123; H 1.245 3.995 2.712; H 3.934 1.628 1.718; H 3.495 3.331 1.993; H 3.025 2.527 0.478; H -4.223 -0.592 -0.136; H -4.661 0.548 1.143; H -3.200 -0.454 1.320; H -2.048 1.841 1.829; H -3.657 2.550 1.541; H -2.251 3.188 0.673; H -4.112 1.303 -1.957; H -3.296 2.822 -1.527; H -4.777 2.331 -0.662; H -0.286 -2.758 -2.616; H -1.051 -1.811 -3.922; H -1.814 -3.308 -3.334; H -3.157 -3.392 -1.304; H -2.950 -2.172 -0.022; H -1.578 -3.164 -0.518; H -3.798 -2.020 -3.259; H -3.089 -0.398 -3.486; H -4.103 -0.746 -2.064; H 2.962 0.094 0.242; H -0.631 2.746 -0.456; H 0.565 -0.761 -2.703"}}}, "run_times": ["r²SCAN single point on a molecule, to choose its spin, in VASP, 3 runs (87 atoms): 89 to 468 s each on 32 vCPUs (AMD EPYC, Intel Xeon).", "rev-vdW-DF2 relaxation of a crystal and its cell in VASP (348 atoms): 3,256 s on 32 vCPUs (AMD EPYC).", "single points on a crystal, up to r²SCAN+rVV10, in VASP (348 atoms): 1,160 s on 32 vCPUs (Intel Xeon).", "single points on a crystal, up to PBE0, in VASP (348 atoms): 10,403 s on 32 vCPUs (Intel Xeon).", "rev-vdW-DF2 single point on a molecule in its crystal's shape, in VASP (87 atoms): 367 s on 32 vCPUs (AMD EPYC).", "a search of a molecule's shapes, with the learned potential OrbMol-v2 (87 atoms): 646 s on 8 vCPUs (AMD EPYC).", "rev-vdW-DF2 relaxation of a molecule in VASP, 2 runs (87 atoms): 737 to 1,164 s each on 32 vCPUs (AMD EPYC).", "single points on a molecule, up to r²SCAN+rVV10, in VASP (87 atoms): 1,039 s on 32 vCPUs (AMD EPYC).", "single points on a molecule, up to PBE0, in VASP (87 atoms): 1,323 s on 32 vCPUs (Intel Xeon)."]}